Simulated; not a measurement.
{"formula": "Sr2MgTeO6", "space_group": "C2/m", "property": "band gap", "method": {"name": "HSE06, without phonons or spin–orbit coupling, but for the values that name the coupling", "program": "dft"}, "notes": ["The change that spin–orbit coupling makes to the gap is from HSE06 made self-consistent with it."], "values": {"band_gap_eV": 4.58, "gap_type": "direct", "valence_top_at": "Γ", "conduction_bottom_at": "Γ", "least_direct_gap_eV": 4.58, "band_gap_with_spin_orbit_eV": 4.59, "least_direct_gap_with_spin_orbit_eV": 4.59}, "structure": {"cell": {"a": 9.693, "b": 5.597, "c": 5.63, "beta": 125.42}, "sites": [["Sr", "4i", 0.2499, 0, 0.7481], ["Mg", "2a", 0, 0, 0], ["Te", "2d", 0, 0.5, 0.5], ["O", "4i", 0.2594, 0, 0.2133], ["O", "8j", 0.024, 0.2584, 0.2842]], "relaxed_in": "r²SCAN", "starting_structure": "a calculated one from the Materials Project"}, "ground_state": {"method": "r²SCAN", "program": "dft", "energy_above_hull_meV_per_atom": 0, "band_gap_eV": 3.53, "band_gap_with_spin_orbit_eV": 3.54, "magnetic_order": "none"}, "notes_on_the_results": {"on_the_method": {"known_error": "In our tests on crystals other than halides to which it gave 4 to 6 eV, HSE06 missed 14 measured band gaps by 0.4 eV on average, nearly always too narrow, and 28 edges of absorption by as much, either way."}}, "run_times": {"this_property": ["HSE06 single point with band energies (10 atoms, 48 k-points, bands at 2 k-points): 32 s on 16 vCPUs (Intel Xeon).", "HSE06 single point (10 atoms, 3×3×3 k-mesh): 9 s on 16 vCPUs (Intel Xeon).", "HSE06+SOC single point (10 atoms, 3×3×3 k-mesh): 30 s on 16 vCPUs (AMD EPYC).", "Together these used 19 vCPU-minutes."]}}